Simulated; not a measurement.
{"series": "Wet etching by water, with 2 further water molecules: Si–OSi(OH)₃, with OH or F on the centre", "what_changes": "the number of F groups on the centre", "about": "These values are gathered from the members' own records, and the series may have further members that aren't given here. A pair of members is compared in the methods that have both. The methods disagree on it if two put it in opposite orders, each by more than any stated margin, and it's otherwise too close to tell if one is within that margin. Signs are counted likewise. A percentage is null where the mean size is within the margin. Agreement between methods doesn't show that they're right.", "quantities": [{"quantity": "the free-energy barrier at 25 °C, in kJ/mol, as the largest rise from the separate reactants, their complex or an intermediate", "methods_and_checks": ["Each cluster is a free molecule, whose name gives the bond that breaks after a dash, or as atoms 1 and 2 of its SMILES, and one step's rate isn't a film's etch rate. The functionals' values are def2-TZVPD single points by PySCF 2.15.1, in SMD water unless another continuum is named, on B3LYP-D4's structures, which a learned potential proposed, and with B3LYP-D4's vibrations. Any CCSD(T) is Psi4 1.11's DLPNO, with MP2's correction to the basis limit and ωB97M-V's solvation. The separate reactants are the cluster alone, and the etchant with its waters, each at 1 mol/L but for water, which is pure. Every method's barrier is along the path whose top is the lowest found by ωB97M-V, though it may start from a minimum beside that path, and every method's highest free energy is on that same path, which needn't be the lowest by the other methods. These calculations missed their check against measurements. ωB97M-V's barriers are 13 kJ/mol (17%) off on average for molecules in water, and order 49 of 53 clearly different pairs rightly, but its differences are about as far off as the measured ones are large. Against films' etch rates it's 27 kJ/mol (30%) off for Si, Ge and their compounds, and 44 (54%) too low for metals' oxides. It orders only 24 of 35 clear pairs of films rightly, and wrongly makes nitride faster than silica in dilute HF, and Ge slower than Si in H₂O₂."], "members": [{"member": "Si(OH)₃–OSi(OH)₃", "note": "Associative.", "ωB97M-V": 88.5, "PBE0-D3(BJ)": 90.4, "r²SCAN-D4": 82.5, "LC-ωPBE-D3(BJ)": 89.4, "ωB97M-V in C-PCM": 94.2}, {"member": "Si(OH)₂F–OSi(OH)₃", "note": "Associative.", "ωB97M-V": 59.0, "PBE0-D3(BJ)": 58.8, "r²SCAN-D4": 51.9, "LC-ωPBE-D3(BJ)": 58.7, "CCSD(T)": 70.8, "ωB97M-V in C-PCM": 61.6}, {"member": "SiF₃–OSi(OH)₃", "note": "Associative.", "ωB97M-V": 34.4, "PBE0-D3(BJ)": 34.6, "r²SCAN-D4": 28.9, "LC-ωPBE-D3(BJ)": 38.3, "CCSD(T)": 44.4, "ωB97M-V in C-PCM": 36.1}], "agreement": {"margin": 4.0, "all methods": {"on_each_member's_sign": {"agree": 3, "disagree": 0}, "on_each_pair's_order": {"agree": 3, "disagree": 0}}, "PBE0-D3(BJ) against ωB97M-V": {"on_each_member's_sign": {"agree": 3, "disagree": 0}, "on_each_pair's_order": {"agree": 3, "disagree": 0}, "mean_difference": 0.633, "mean_absolute_difference_as_percent_of_the_mean_size": 1.3, "mean_absolute_difference_in_changes_between_members_as_percent_of_their_mean_size": 3.9}, "r²SCAN-D4 against ωB97M-V": {"on_each_member's_sign": {"agree": 3, "disagree": 0}, "on_each_pair's_order": {"agree": 3, "disagree": 0}, "mean_difference": -6.2, "mean_absolute_difference_as_percent_of_the_mean_size": 10.2, "mean_absolute_difference_in_changes_between_members_as_percent_of_their_mean_size": 3.0}, "LC-ωPBE-D3(BJ) against ωB97M-V": {"on_each_member's_sign": {"agree": 3, "disagree": 0}, "on_each_pair's_order": {"agree": 3, "disagree": 0}, "mean_difference": 1.5, "mean_absolute_difference_as_percent_of_the_mean_size": 2.8, "mean_absolute_difference_in_changes_between_members_as_percent_of_their_mean_size": 7.8}, "ωB97M-V in C-PCM against ωB97M-V": {"on_each_member's_sign": {"agree": 3, "disagree": 0}, "on_each_pair's_order": {"agree": 3, "disagree": 0}, "mean_difference": 3.33, "mean_absolute_difference_as_percent_of_the_mean_size": 5.5, "mean_absolute_difference_in_changes_between_members_as_percent_of_their_mean_size": 7.4}, "CCSD(T) against ωB97M-V": {"on_each_member's_sign": {"agree": 2, "disagree": 0}, "on_each_pair's_order": {"agree": 1, "disagree": 0}, "mean_difference": 10.9, "mean_absolute_difference_as_percent_of_the_mean_size": 23.3, "mean_absolute_difference_in_changes_between_members_as_percent_of_their_mean_size": 7.3}}}, {"quantity": "the path's highest free energy above the separate reactants at 25 °C, in kJ/mol", "methods_and_checks": ["Each cluster is a free molecule, whose name gives the bond that breaks after a dash, or as atoms 1 and 2 of its SMILES, and one step's rate isn't a film's etch rate. The functionals' values are def2-TZVPD single points by PySCF 2.15.1, in SMD water unless another continuum is named, on B3LYP-D4's structures, which a learned potential proposed, and with B3LYP-D4's vibrations. Any CCSD(T) is Psi4 1.11's DLPNO, with MP2's correction to the basis limit and ωB97M-V's solvation. The separate reactants are the cluster alone, and the etchant with its waters, each at 1 mol/L but for water, which is pure. Every method's barrier is along the path whose top is the lowest found by ωB97M-V, though it may start from a minimum beside that path, and every method's highest free energy is on that same path, which needn't be the lowest by the other methods. These calculations missed their check against measurements. ωB97M-V's barriers are 13 kJ/mol (17%) off on average for molecules in water, and order 49 of 53 clearly different pairs rightly, but its differences are about as far off as the measured ones are large. Against films' etch rates it's 27 kJ/mol (30%) off for Si, Ge and their compounds, and 44 (54%) too low for metals' oxides. It orders only 24 of 35 clear pairs of films rightly, and wrongly makes nitride faster than silica in dilute HF, and Ge slower than Si in H₂O₂."], "members": [{"member": "Si(OH)₃–OSi(OH)₃", "ωB97M-V": 88.5, "PBE0-D3(BJ)": 84.6, "r²SCAN-D4": 74.7, "LC-ωPBE-D3(BJ)": 89.4, "ωB97M-V in C-PCM": 93.6}, {"member": "Si(OH)₂F–OSi(OH)₃", "ωB97M-V": 59.0, "PBE0-D3(BJ)": 54.5, "r²SCAN-D4": 46.2, "LC-ωPBE-D3(BJ)": 58.7, "CCSD(T)": 70.8, "ωB97M-V in C-PCM": 61.6}, {"member": "SiF₃–OSi(OH)₃", "ωB97M-V": 34.4, "PBE0-D3(BJ)": 34.6, "r²SCAN-D4": 27.8, "LC-ωPBE-D3(BJ)": 38.3, "CCSD(T)": 44.4, "ωB97M-V in C-PCM": 36.1}], "agreement": {"margin": 4.0, "all methods": {"on_each_member's_sign": {"agree": 3, "disagree": 0}, "on_each_pair's_order": {"agree": 3, "disagree": 0}}, "PBE0-D3(BJ) against ωB97M-V": {"on_each_member's_sign": {"agree": 3, "disagree": 0}, "on_each_pair's_order": {"agree": 3, "disagree": 0}, "mean_difference": -2.73, "mean_absolute_difference_as_percent_of_the_mean_size": 4.7, "mean_absolute_difference_in_changes_between_members_as_percent_of_their_mean_size": 8.7}, "r²SCAN-D4 against ωB97M-V": {"on_each_member's_sign": {"agree": 3, "disagree": 0}, "on_each_pair's_order": {"agree": 3, "disagree": 0}, "mean_difference": -11.1, "mean_absolute_difference_as_percent_of_the_mean_size": 18.3, "mean_absolute_difference_in_changes_between_members_as_percent_of_their_mean_size": 13.3}, "LC-ωPBE-D3(BJ) against ωB97M-V": {"on_each_member's_sign": {"agree": 3, "disagree": 0}, "on_each_pair's_order": {"agree": 3, "disagree": 0}, "mean_difference": 1.5, "mean_absolute_difference_as_percent_of_the_mean_size": 2.8, "mean_absolute_difference_in_changes_between_members_as_percent_of_their_mean_size": 7.8}, "ωB97M-V in C-PCM against ωB97M-V": {"on_each_member's_sign": {"agree": 3, "disagree": 0}, "on_each_pair's_order": {"agree": 3, "disagree": 0}, "mean_difference": 3.13, "mean_absolute_difference_as_percent_of_the_mean_size": 5.2, "mean_absolute_difference_in_changes_between_members_as_percent_of_their_mean_size": 6.3}, "CCSD(T) against ωB97M-V": {"on_each_member's_sign": {"agree": 2, "disagree": 0}, "on_each_pair's_order": {"agree": 1, "disagree": 0}, "mean_difference": 10.9, "mean_absolute_difference_as_percent_of_the_mean_size": 23.3, "mean_absolute_difference_in_changes_between_members_as_percent_of_their_mean_size": 7.3}}}, {"quantity": "the free energy of the whole reaction with the neutral reagent, between separate molecules with no explicit water at 25 °C, in kJ/mol", "methods_and_checks": ["Each cluster is a free molecule, whose name gives the bond that breaks after a dash, or as atoms 1 and 2 of its SMILES, and one step's rate isn't a film's etch rate. The functionals' values are def2-TZVPD single points by PySCF 2.15.1, in SMD water unless another continuum is named, on B3LYP-D4's structures, which a learned potential proposed, and with B3LYP-D4's vibrations. Any CCSD(T) is Psi4 1.11's DLPNO, with MP2's correction to the basis limit and ωB97M-V's solvation. The separate reactants are the cluster alone, and the etchant with its waters, each at 1 mol/L but for water, which is pure.", "Against eight measured equilibria, ωB97M-V's net reactions are 28 kJ/mol (109%) too favourable for the four in which HF replaces a borate's OH, and 6 (47%) off on average for the rest."], "members": [{"member": "Si(OH)₃–OSi(OH)₃", "ωB97M-V": 0.0, "PBE0-D3(BJ)": 0.2, "r²SCAN-D4": -0.7, "LC-ωPBE-D3(BJ)": 1.8, "CCSD(T)": 1.7, "ωB97M-V in C-PCM": 1.0}, {"member": "Si(OH)₂F–OSi(OH)₃", "ωB97M-V": 1.9, "PBE0-D3(BJ)": 2.2, "r²SCAN-D4": 1.5, "LC-ωPBE-D3(BJ)": 3.6, "CCSD(T)": 3.9, "ωB97M-V in C-PCM": 2.9}, {"member": "SiF₃–OSi(OH)₃", "ωB97M-V": -0.7, "PBE0-D3(BJ)": -0.2, "r²SCAN-D4": -0.9, "LC-ωPBE-D3(BJ)": 1.0, "CCSD(T)": 1.4, "ωB97M-V in C-PCM": 0.6}], "agreement": {"margin": 4.0, "all methods": {"on_each_member's_sign": {"agree": 0, "disagree": 0, "too_close_to_tell": 3}, "on_each_pair's_order": {"agree": 0, "disagree": 0, "too_close_to_tell": 3}}, "PBE0-D3(BJ) against ωB97M-V": {"on_each_member's_sign": {"agree": 0, "disagree": 0, "too_close_to_tell": 3}, "on_each_pair's_order": {"agree": 0, "disagree": 0, "too_close_to_tell": 3}, "mean_difference": 0.333, "mean_absolute_difference_as_percent_of_the_mean_size": null, "mean_absolute_difference_in_changes_between_members_as_percent_of_their_mean_size": null}, "r²SCAN-D4 against ωB97M-V": {"on_each_member's_sign": {"agree": 0, "disagree": 0, "too_close_to_tell": 3}, "on_each_pair's_order": {"agree": 0, "disagree": 0, "too_close_to_tell": 3}, "mean_difference": -0.433, "mean_absolute_difference_as_percent_of_the_mean_size": null, "mean_absolute_difference_in_changes_between_members_as_percent_of_their_mean_size": null}, "LC-ωPBE-D3(BJ) against ωB97M-V": {"on_each_member's_sign": {"agree": 0, "disagree": 0, "too_close_to_tell": 3}, "on_each_pair's_order": {"agree": 0, "disagree": 0, "too_close_to_tell": 3}, "mean_difference": 1.73, "mean_absolute_difference_as_percent_of_the_mean_size": null, "mean_absolute_difference_in_changes_between_members_as_percent_of_their_mean_size": null}, "CCSD(T) against ωB97M-V": {"on_each_member's_sign": {"agree": 0, "disagree": 0, "too_close_to_tell": 3}, "on_each_pair's_order": {"agree": 0, "disagree": 0, "too_close_to_tell": 3}, "mean_difference": 1.93, "mean_absolute_difference_as_percent_of_the_mean_size": null, "mean_absolute_difference_in_changes_between_members_as_percent_of_their_mean_size": null}, "ωB97M-V in C-PCM against ωB97M-V": {"on_each_member's_sign": {"agree": 0, "disagree": 0, "too_close_to_tell": 3}, "on_each_pair's_order": {"agree": 0, "disagree": 0, "too_close_to_tell": 3}, "mean_difference": 1.1, "mean_absolute_difference_as_percent_of_the_mean_size": null, "mean_absolute_difference_in_changes_between_members_as_percent_of_their_mean_size": null}}}]}